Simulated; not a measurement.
{"formula": "BaAgScSeS2", "space_group": "Cmcm", "property": "relaxed structure and formation energy", "method": {"name": "r²SCAN", "program": "dft", "known_error": "On compounds other than oxides and halides in our tests, it missed measured formation enthalpies by 0.06 eV per atom and volumes by 1.6% on average. Its competing phases and elements may have used any of our builds. Put on one zero, their energies agreed within 0.13 meV per atom in nine of ten, but about one magnetic run in fifty ended in another state."}, "notes": ["A learned potential took the relaxation's first steps, and DFT finished it. No distortion of lower symmetry was looked for, except any that an order of spins or orbitals brings, so the crystal may be unstable against one.", "The hull is built from a list of measured and predicted phases of these elements, in the same method. Most of those were relaxed by a learned potential and then loosely by DFT, which in a few left the potential's cell as it was.", "In our tests the cohesive energies of 22 transition metals missed by 0.4 eV per atom on average, and a compound carries its elements' errors in proportion.", "Our list of phases has no other structure of this formula, so none was compared.", "r²SCAN puts Cu's and Ag's filled d levels too high, so such a compound's gap is typically 0.6 to 1.1 eV too narrow, and can close."], "structure": {"cell": {"a": 4.047, "b": 13.87, "c": 10.27}, "sites": [["Ag", "4c", 0, 0.463, 0.25], ["Ba", "4c", 0, 0.7563, 0.25], ["Sc", "4a", 0, 0, 0], ["Se", "4c", 0, 0.0794, 0.25], ["S", "8f", 0, 0.3743, 0.0427]], "relaxed_in": "r²SCAN", "before_relaxation": {"source": "a calculated one from the Open Quantum Materials Database", "space_group": "Cmcm", "cell": {"a": 4.062, "b": 14.006, "c": 10.3}, "sites": [["Ag", "4c", 0, 0.4648, 0.25], ["Ba", "4c", 0, 0.7581, 0.25], ["Sc", "4a", 0, 0, 0], ["Se", "4c", 0, 0.0814, 0.25], ["S", "8f", 0, 0.3751, 0.0428]]}}, "values": {"formation_energy_eV_per_atom": -1.694, "energy_above_hull_meV_per_atom": 94, "cohesive_energy_eV_per_atom": 4.59, "band_gap_eV": 1.39, "gap_is_direct": false, "least_direct_gap_eV": 1.5, "density_g_per_cm3": 4.99, "volume_Å3_per_atom": 24.02, "magnetic_order": "none", "dimensions_of_bonding": 3, "is_polar": false, "nearest_neighbours_Å": {"Ag–S": 2.46, "Ag–Se": 2.59, "Sc–S": 2.71, "Ba–Se": 3.18}, "neighbours": {"Ag": "2 S at 2.46 Å, 2 Se at 2.59 Å and 4 Sc at 3.31 Å [AgS₂Se₂ tetrahedron, angles 103 to 120°]", "Ba": "2 Se at 3.18 Å, 6 S (4 at 3.36 and 2 at 3.51 Å) and 2 Ag at 3.51 Å", "Sc": "4 S at 2.71 Å, 2 Se at 2.79 Å and 4 Ag at 3.31 Å [ScS₄Se₂ octahedron, angles 83 to 97°]", "Se": "2 Ag at 2.59 Å, 2 Sc at 2.79 Å and 2 Ba at 3.18 Å", "S": "1 Ag at 2.46 Å, 2 Sc at 2.71 Å and 3 Ba (2 at 3.36 and 1 at 3.51 Å)"}, "lowest_mixture_of_other_formulas": [{"formula": "BaSc2S4", "space_group": "Pnma", "share_of_atoms": 0.583, "formation_energy_eV_per_atom": -2.314, "structure_is_by_analogy": true}, {"formula": "BaAg2Se2", "space_group": "Pnma", "share_of_atoms": 0.417, "formation_energy_eV_per_atom": -1.051, "structure_is_by_analogy": true}], "energy_above_that_mixture_meV_per_atom": 94}, "notes_on_the_results": {"notes": ["Through its 2 Se and 2 S, Ag shares edges with 3 Ba and 4 Sc, and corners with 2 Ag (Ag–Se–Ag 103°) and 4 Ba. Through its 2 Se and 6 S, Ba shares faces with 2 Ba, edges with 3 Ag, 4 Ba and 6 Sc, and corners with 4 Ag and 4 Sc. Through its 2 Se and 4 S, Sc shares edges with 4 Ag, 6 Ba and 2 Sc, and corners with 4 Ba and 2 Sc (Sc–Se–Sc 134°).", "The formation energy is relative to fcc Ag, bcc Ba, hcp Sc (ferromagnetic in r²SCAN, unlike the real metal; the moments lower that metal by about 40 meV per Sc atom), trigonal Se and orthorhombic S₈.", "No moments survive from a start with parallel spins.", "The band gap is indirect, from Γ to the zone-boundary point k = (0, 1, 0). The least direct gap lies at the zone-boundary point k = (0, 1, 0). Here k is in the reciprocal axes of the conventional cell."]}, "run_times": {"relaxation_and_ground_state": ["The learned potential PET-MAD, first guess at the structure, which DFT may not use (12 atoms): 9 s on 4 vCPUs (AMD EPYC).", "r²SCAN single point, 2 runs (12 atoms): 17 s (144 k-points) and 22 s (48 k-points, spin-polarised) on 4 vCPUs (AMD EPYC).", "r²SCAN relaxation (12 atoms, 48 k-points, 5 steps): 22 s on 4 vCPUs (AMD EPYC).", "r²SCAN single point with band energies, 2 runs (12 atoms, 48 k-points): 14 s (bands at 8 k-points) and 24 s (bands at 52 k-points) on 4 vCPUs (AMD EPYC).", "Together these used 7.2 vCPU-minutes."]}}